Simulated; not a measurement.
{"material": "amorphous B₄₉Si₄₀P₁₁ oxide", "nominal_atomic_percent": {"B": 17.44, "O": 64.41, "P": 3.91, "Si": 14.23}, "how_its_cells_were_made": "The learned potential PET-MAD-S 1.6 cooled 6 melts of about 103 atoms (starting temperature 3900 to 4500 K) at 110 to 120 K/ps, with its pressure corrected to DFT's, to 45% of their starting temperature, and then to 300 K in a few ps. VASP, in r²SCAN+rVV10 without spin, then relaxed each glass's atoms and volume at 0 K. Springs kept the hot anions from pairing. So fast a quench leaves more disorder than a real glass has, and the composition may really crystallise or unmix.", "cell": "Number 2 of 6. One cell's values scatter about the glass's.", "atoms_in_the_cell": {"B": 18, "O": 67, "P": 4, "Si": 15}, "structure": {"method": "A learned potential's quench, last relaxed in r²SCAN+rVV10 by our DFT code.", "cubic_cell_side_angstrom": 11.129, "positions_angstrom": {"B": [[9.18, 8.78, 7.93], [10.21, 9.16, 1.58], [5.36, 3.11, 6.09], [10.53, 4.97, 1.75], [0.13, 8.27, 6.54], [8.38, 6.15, 0.9], [4.91, 7.6, 10.76], [0.39, 10.44, 3.05], [5.59, 10.91, 9.62], [1.17, 10.37, 5.4], [7.3, 10.46, 7.85], [10.57, 1.1, 4.35], [8.19, 0.96, 3.96], [1.43, 6.95, 9.57], [5.86, 9.68, 0.63], [0.97, 1.97, 5.44], [10.77, 4.0, 4.07], [7.79, 1.7, 1.53]], "O": [[6.87, 9.83, 1.5], [11.03, 4.12, 2.68], [7.3, 5.49, 3.76], [5.01, 6.36, 2.6], [8.33, 5.53, 6.04], [2.62, 10.74, 5.71], [9.18, 1.35, 9.27], [2.17, 7.84, 8.85], [3.78, 9.42, 7.51], [2.89, 5.16, 1.35], [6.66, 3.49, 6.21], [6.96, 0.4, 7.06], [5.43, 6.6, 5.12], [9.5, 6.73, 4.15], [4.4, 2.44, 10.77], [9.21, 5.32, 1.61], [4.73, 6.29, 11.05], [0.62, 9.52, 6.37], [6.65, 10.27, 9.03], [9.09, 3.2, 7.26], [7.77, 7.24, 1.41], [0.85, 7.13, 6.26], [2.05, 2.45, 6.04], [0.28, 5.5, 0.85], [9.31, 4.14, 4.31], [5.39, 10.69, 10.95], [3.37, 2.87, 8.34], [10.93, 0.54, 3.13], [2.02, 5.84, 10.09], [9.12, 10.72, 0.0], [8.37, 1.36, 2.68], [4.3, 3.96, 6.23], [9.17, 9.2, 2.48], [1.08, 9.89, 4.07], [0.49, 0.66, 5.47], [4.75, 8.05, 9.48], [3.99, 6.84, 7.22], [7.39, 4.93, 8.34], [2.25, 1.17, 9.87], [0.41, 4.84, 4.91], [1.92, 4.82, 7.07], [3.58, 8.47, 5.21], [6.94, 0.57, 4.38], [10.05, 8.09, 7.15], [0.09, 7.19, 9.75], [0.27, 9.73, 1.87], [10.98, 1.38, 11.01], [5.09, 1.8, 5.81], [0.32, 9.74, 9.84], [0.03, 2.54, 4.56], [9.25, 0.95, 4.8], [6.75, 3.48, 10.35], [7.91, 5.83, 10.78], [5.09, 10.36, 5.62], [0.25, 2.62, 8.73], [4.76, 0.64, 8.93], [8.66, 2.0, 0.48], [8.23, 9.59, 7.38], [2.79, 6.02, 4.95], [1.53, 3.41, 10.96], [6.81, 8.15, 3.54], [9.22, 8.6, 9.3], [6.46, 1.88, 1.32], [5.25, 8.45, 0.62], [9.34, 3.92, 9.74], [5.34, 4.17, 1.35], [10.11, 8.33, 0.45]], "P": [[9.48, 0.96, 10.79], [8.71, 5.56, 4.5], [3.73, 9.77, 6.01], [10.58, 8.61, 10.11]], "Si": [[7.69, 8.61, 2.24], [6.16, 6.67, 3.69], [1.68, 4.96, 0.29], [1.39, 5.71, 5.77], [7.84, 4.55, 9.84], [3.66, 7.97, 8.32], [3.71, 1.76, 9.48], [4.47, 5.51, 1.33], [0.99, 2.15, 10.13], [3.95, 6.89, 5.61], [6.09, 0.54, 5.73], [2.88, 3.53, 6.94], [5.73, 2.97, 0.36], [7.86, 4.27, 6.95], [9.77, 2.79, 8.67]]}}, "density": {"method": "The volume that VASP's r²SCAN+rVV10 gave after the learned potential's quench.", "known_error": "It was 4% from the measured density (root mean square) in 45 oxide glasses and dense films.", "g_per_cm3": 2.18}, "thermal_conductivity": {"method": "Calculated by the harmonic theory of Allen and Feldman, in r²SCAN+rVV10 without spin, by our plane-wave PAW DFT code. That relaxed the cell's atoms again at its volume, to 0.003 eV/Å, and found its force constants by perturbation theory, at 500 eV and Γ. They were interpolated to 4×4×4 wavevectors, with the long-ranged forces of the Born charges. A mode's diffusivity sums its couplings to the others by the heat flux, and we gave that sum's delta function a Gaussian's standard deviation of 1.7 meV, which is four spacings of the lower half of the modes. The modes have Bose–Einstein statistics, and the structure is frozen at every temperature. Anharmonicity, the long free paths of sound waves, any electrons' heat and a film's interfaces are left out.", "known_error": "It usually reads low, and it failed its check on films. For about 55 bulk oxide glasses at room temperature, it gave a median 0.8 of the measured value, and 0.65 to 1.1 for eight in ten. About a quarter of those were measured as diffusivities, which we multiplied by our own heat capacities. For 19 oxide and nitride films the median was 0.8 too, but that range was 0.5 to 1.6, and it predicted the changes between one laboratory's films no better than assuming none. In–Zn and In–Ga–Zn oxides read 0.45 to 0.75, and no oxide of Hf or Zr could be checked. Other temperatures are nearly unchecked, and the cold values can be much lower still, as Si₃N₄'s was at 100 K.", "at_300_k_w_per_m_k": 0.754, "along_x_y_and_z_at_300_k_w_per_m_k": [0.915, 0.646, 0.7], "by_temperature_w_per_m_k": {"100 K": 0.363, "150 K": 0.502, "200 K": 0.608, "250 K": 0.689, "300 K": 0.754, "400 K": 0.849, "500 K": 0.915, "600 K": 0.96}}, "dielectric_response": {"method": "Perturbation theory in r²SCAN+rVV10 by our DFT code, on a shifted 2×2×2 mesh, with the ions' part from the harmonic modes at Γ. One soft mode can dominate that part in a cell.", "known_error": "These weren't themselves checked against measurements. In 356 oxide cells both constants were a median 2% above those of a method in VASP, whose static constant erred by about 25% against measured oxides. That one was 1.6 to 1.8 times too high for five of nine films with much La or Zr, and only 0.4 to 0.6 of the four highest measured constants, those of Nb₂O₅, SrTa₂O₆, LaLuO₃ and a bismuth borate.", "electronic_dielectric_constant": 2.21, "static_dielectric_constant": 3.91, "mean_born_charges_e": {"B": 2.34, "O": -1.57, "P": 3.39, "Si": 3.29}}, "run_times": ["r²SCAN+rVV10 relaxation, perturbation theory with a field and Allen–Feldman sums in our DFT code (104 atoms): 418 s on 16 vCPUs (AMD EPYC)."]}